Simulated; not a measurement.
{"formula": "C8H4B2S6", "space_group": "P2_1/c", "property": "Bader charges", "method": {"name": "r²SCAN+rVV10, with Bader's analysis of the density", "program": "our DFT code", "known_error": "In our tests on over 100 crystals, our DFT code's and VASP's mean charges of an element differed by 0.01 e in the median, and by about 0.3 e at most, in perchlorates, where our DFT code's match a calculation with all the electrons."}, "notes": ["Sites are numbered by element in the order of the structure's list, and are given only where an element's atoms differ by 0.05 e or more.", "A Bader charge is not an oxidation state: in a salt it's usually smaller, and in an alloy it also counts how the atoms share the space.", "Our own script averages the atoms' charges, and gives any maximum of the density on a bond between two like atoms of a non-metal or metalloid to those atoms.", "The remaining notes are on the crystal's structure and ground state.", "In a crystal of molecules, the gap in r²SCAN+rVV10 was typically 35 to 45% narrower than by G₀W₀ in our tests."], "values": {"mean_charges_e": {"C": -0.2, "H": 0.13, "B": 1.16, "S": -0.21}, "charges_of_unlike_sites_e": {"C1": -0.25, "C2": -0.24, "C3": -0.15, "C4": -0.15, "S1": 0.26, "S2": -0.44, "S3": -0.44}, "mean_basin_volumes_Å3": {"C": 11.4, "H": 6.2, "B": 7.2, "S": 27.3}}, "structure": {"cell": {"a": 13.534, "b": 7.454, "c": 5.833, "beta": 89.55}, "sites": [["C", "4e", 0.148, 0.0644, 0.469], ["C", "4e", 0.1948, 0.5831, 0.5994], ["C", "4e", 0.2478, 0.0386, 0.4462], ["C", "4e", 0.2748, 0.5454, 0.7342], ["H", "4e", 0.1077, 0.1255, 0.609], ["H", "4e", 0.1928, 0.6459, 0.4325], ["B", "4e", 0.441, 0.001, 0.4596], ["S", "4e", 0.0878, 0.516, 0.733], ["S", "4e", 0.3425, 0.089, 0.6357], ["S", "4e", 0.4004, 0.5837, 0.6874]], "relaxed_in": "r²SCAN+rVV10", "starting_structure": "a measured one from the Crystallography Open Database"}, "ground_state": {"method": "r²SCAN+rVV10", "program": "our DFT code", "energy_above_hull_meV_per_atom": 234, "magnetic_order": "none"}, "run_times": {"this_property": ["Our DFT code, r²SCAN+rVV10 single point with Bader charges (40 atoms, 72 k-points): 20 s on 16 vCPUs (Intel Xeon)."]}}